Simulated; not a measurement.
{"formula": "ZnMnAl4Se8", "space_group": "P-4", "property": "band gap", "method": {"name": "HSE06, without phonons or spin–orbit coupling", "program": "dft", "known_error": "In our tests on eight chalcogenides of divalent manganese, HSE06 missed the measured gap by 0.3 eV on average, and was about 1 eV too narrow in the one oxide."}, "notes": ["Whether the gap is direct is judged in the zone of the magnetic cell, which is twice as large as the crystal's primitive cell and folds its bands.", "Excitations within a partly filled d shell can absorb light far below this gap.", "The remaining notes are on the crystal's structure and ground state.", "r²SCAN+rVV10 can choose the wrong magnetic order, or give one to a crystal that really has none."], "values": {"band_gap_eV": 3.32, "gap_type": "direct", "least_direct_gap_eV": 3.32}, "structure": {"cell": {"a": 5.595, "c": 10.819}, "sites": [["Zn", "1a", 0, 0, 0], ["Mn", "1d", 0.5, 0.5, 0.5], ["Al", "1b", 0, 0, 0.5], ["Al", "1c", 0.5, 0.5, 0], ["Al", "2g", 0, 0.5, 0.2479], ["Se", "4h", 0.2334, 0.2468, 0.6348], ["Se", "4h", 0.2481, 0.7372, 0.8689]], "relaxed_in": "r²SCAN+rVV10", "starting_structure": "a calculated one, made by putting other elements into a structure from the Materials Project or the Crystallography Open Database and relaxing it with the learned potential PET-OMat"}, "ground_state": {"method": "r²SCAN+rVV10", "program": "dft", "energy_above_hull_meV_per_atom": 1, "band_gap_eV": 2.62, "magnetic_order": "antiferromagnetic"}, "run_times": {"this_property": ["HSE06 single point with band energies (28 atoms, 12 k-points, bands at 5 k-points, spin-polarised): 2.5 min on 32 vCPUs (AMD EPYC)."]}}